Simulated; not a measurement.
{"formula": "ZrPd5", "space_group": "C2/m", "property": "Bader charges", "method": {"name": "r²SCAN, with Bader's analysis of the density", "program": "our DFT code", "known_error": "In our tests on over 100 crystals, our DFT code's and VASP's mean charges of an element differed by 0.01 e in the median, and by about 0.3 e at most, in perchlorates, where our DFT code's match a calculation with all the electrons."}, "notes": ["Sites are numbered by element in the order of the structure's list, and are given only where an element's atoms differ by 0.05 e or more.", "A Bader charge is not an oxidation state: in a salt it's usually smaller, and in an alloy it also counts how the atoms share the space.", "Our own script averages the atoms' charges, and gives any maximum of the density on a bond between two like atoms of a non-metal or metalloid to those atoms.", "Electrons between the atoms, as in an electride, count as an atom's unless the density has a maximum there."], "structure": {"cell": {"a": 8.896, "b": 3.968, "c": 5.615, "beta": 108.14}, "sites": [["Zr", "2a", 0, 0, 0], ["Pd", "2c", 0, 0, 0.5], ["Pd", "4i", 0.3335, 0, 0.6705], ["Pd", "4i", 0.3351, 0, 0.1716]], "relaxed_in": "r²SCAN", "starting_structure": "a calculated one from the Alexandria database"}, "values": {"mean_charges_e": {"Zr": 1.83, "Pd": -0.37}, "charges_of_unlike_sites_e": {"Pd1": -0.29, "Pd2": -0.33, "Pd3": -0.44}, "mean_basin_volumes_Å3": {"Zr": 12.3, "Pd": 16.4}}, "ground_state": {"method": "r²SCAN", "program": "our DFT code", "energy_above_hull_meV_per_atom": 18, "magnetic_order": "none"}, "notes_on_the_results": {"notes": ["The remaining notes are on the crystal's structure and ground state.", "The crystal lies 18 meV per atom above another structure of this formula, one built by analogy with a form of HfPd₅, in space group Cmmm."]}, "run_times": {"this_property": ["Our DFT code, r²SCAN single point with Bader charges (6 atoms, 972 k-points): 63 s on 4 vCPUs (Intel Xeon)."]}}